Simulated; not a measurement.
{"formula": "CuCoO3", "space_group": "R-3", "property": "phonon spectrum", "method": {"name": "harmonic phonons by finite displacements in r²SCAN+U", "program": "The DFT code for the forces and phonopy 4.13 for the interpolation, with our own scripts for the force constants and sums", "known_error": "In our tests of r²SCAN on magnetic insulators, mostly with a U, the highest optical frequency at Γ, without any longitudinal shift, was typically 1% from the measured one and at worst 35% (17 crystals), and the entropy, which lacks the spins' part, up to 22% too low (4)."}, "notes": ["The force constants are from frozen waves at 4 distinct wavevectors, on a superlattice that is at least 9 Å across.", "The LO–TO splitting is from Born charges and ε∞ found by perturbation theory with PBEsol+U, on the crystal as relaxed in PBEsol+U, with a U of 3.32 eV on Co and 7 eV on Cu, so the longitudinal modes and the highest frequency are less sure than the rest.", "On a superlattice under 10 Å across the displacements may be off by 5% or more, since it has few of the long waves on which they rest.", "The sums over the modes are given whether or not the crystal survives to each temperature, and leave out anharmonicity, thermal expansion and the spins' part.", "An instability between the calculated wavevectors could be missed, as could a weak one to a uniform strain.", "The Debye temperature is that of a Debye spectrum with the same mean frequency, and can lie far from the usual one, which rests on the sound waves.", "The dispersion's lines are in the reciprocal axes of the conventional cell, and run from Γ up to the wave that doubles the primitive cell. A point with * is interpolated, which is least sure for the lowest branches, and can make a real mode imaginary. At ζ = 0 the longitudinal modes have their shift for that direction. On a superlattice under 10 Å across, a low mode with * can be off by half or more, as one was in our test of HfVGe.", "Wavevectors q are in the reciprocal axes of the conventional cell.", "The remaining notes are on the crystal's structure and ground state.", "r²SCAN binds monovalent Cu in oxides too weakly against divalent Cu and the metal, by about 0.1 eV for each Cu atom in our test against measurement. So it makes Cu₂O unstable against CuO and Cu, though the real one is stable.", "r²SCAN+U can choose the wrong magnetic order, or give one to a crystal that really has none."], "caution": "The crystal's structure or ground state is in some doubt; see the notes after the results.", "structure": {"cell": {"a": 4.849, "c": 13.229}, "sites": [["Cu", "6c", 0, 0, 0.1468], ["Co", "6c", 0, 0, 0.3441], ["O", "18f", 0.0096, 0.3091, 0.253]], "relaxed_in": "r²SCAN+U (U = 2.3 eV on Co)", "starting_structure": "a calculated one from the Alexandria database"}, "values": {"has_imaginary_modes": false, "highest_frequency_cm-1": 640, "optical_frequencies_at_gamma_cm-1": [205, 268, 268, 276, 276, 321, 336, 343, 343, 405, 405, 428, 443, 443, 489, 518, 518, 560, 560, 567, 573, 595, 595, 606, 624, 631, 631], "frequencies_at_zone_boundary_cm-1": {"q = (0, 1/2, 1)": [150, 166, 207, 208, 212, 235, 243, 256, 276, 308, 335, 370, 401, 411, 434, 438, 460, 462, 519, 548, 549, 553, 579, 584, 594, 606, 614, 622, 624, 629], "q = (0, 0, 3/2)": [155, 155, 172, 172, 202, 241, 261, 289, 289, 312, 362, 362, 423, 423, 430, 430, 445, 452, 542, 542, 551, 551, 565, 594, 594, 606, 618, 618, 621, 623], "q = (1/2, 0, 1/2)": [161, 164, 172, 183, 221, 248, 281, 288, 288, 294, 310, 346, 392, 405, 446, 460, 470, 470, 520, 537, 548, 559, 564, 567, 591, 603, 620, 628, 635, 640]}, "dispersion_cm-1": {"(ζ, 0, 0)": {"ζ = 0": [0, 0, 0, 205, 268, 274, 276, 276, 321, 336, 343, 343, 405, 405, 428, 443, 445, 489, 518, 518, 560, 567, 568, 573, 595, 596, 606, 624, 631, 631], "ζ = 3/4*": [134, 139, 192, 214, 216, 222, 260, 276, 289, 312, 342, 354, 402, 420, 438, 445, 451, 464, 530, 538, 547, 562, 568, 582, 591, 606, 611, 624, 626, 632], "ζ = 3/2": [150, 166, 207, 208, 212, 235, 243, 256, 276, 308, 335, 370, 401, 411, 434, 438, 460, 462, 519, 548, 549, 553, 579, 584, 594, 606, 614, 622, 624, 629]}, "(ζ, ζ, 0)": {"ζ = 0": [0, 0, 0, 205, 268, 274, 276, 276, 321, 336, 343, 343, 405, 405, 428, 443, 445, 489, 518, 518, 560, 567, 568, 573, 595, 596, 606, 624, 631, 631], "ζ = 1/3*": [168, 171, 182, 204, 213, 234, 251, 264, 299, 311, 325, 335, 402, 414, 436, 455, 461, 467, 520, 542, 544, 559, 569, 570, 592, 607, 616, 630, 631, 636], "ζ = 1/2": [150, 166, 207, 208, 212, 235, 243, 256, 276, 308, 335, 370, 401, 411, 434, 438, 460, 462, 519, 548, 549, 553, 579, 584, 594, 606, 614, 622, 624, 629]}, "(0, 0, ζ)": {"ζ = 0": [0, 0, 0, 205, 268, 268, 276, 276, 321, 341, 343, 343, 405, 405, 432, 443, 443, 489, 518, 518, 560, 560, 569, 573, 595, 595, 606, 624, 631, 631], "ζ = 3/4*": [86, 86, 134, 207, 229, 229, 284, 284, 311, 326, 357, 357, 407, 407, 432, 442, 442, 475, 526, 526, 559, 559, 566, 588, 593, 593, 609, 625, 625, 629], "ζ = 3/2": [155, 155, 172, 172, 202, 241, 261, 289, 289, 312, 362, 362, 423, 423, 430, 430, 445, 452, 542, 542, 551, 551, 565, 594, 594, 606, 618, 618, 621, 623]}}, "density_of_states": {"bin_width_cm-1": 40, "percent_of_modes": [0, 0, 1, 3, 6, 7, 8, 7, 6, 3, 7, 11, 2, 10, 12, 16, 0]}, "mean_frequency_cm-1": 419, "mean_frequency_by_element_cm-1": {"Cu": 255, "Co": 337, "O": 501}, "debye_temperature_of_the_mean_frequency_K": 804, "widest_gap_cm-1": 28, "branch_groups": [{"branches": 12, "range_cm-1": [0, 370], "kinetic_energy_percent": {"Cu": 46, "Co": 34, "O": 20}}, {"branches": 6, "range_cm-1": [385, 489], "kinetic_energy_percent": {"O": 80, "Co": 16}}, {"branches": 12, "range_cm-1": [517, 640], "kinetic_energy_percent": {"O": 90}}], "zero_point_energy_meV_per_atom": 78.0, "vibrational_free_energy_meV_per_atom": {"50 K": 78, "100 K": 77, "200 K": 72, "298 K": 61, "600 K": -6, "1000 K": -151}, "vibrational_entropy_J_per_K_mol_atoms": {"50 K": 0.3, "100 K": 2.0, "200 K": 7.8, "298 K": 13.9, "600 K": 28.3, "1000 K": 40.3}, "isochoric_heat_capacity_J_per_K_mol_atoms": {"50 K": 0.9, "100 K": 4.7, "200 K": 12.7, "298 K": 17.7, "600 K": 22.7, "1000 K": 24.1}, "isochoric_specific_heat_at_298_K_J_per_g_K": 0.518, "mean_on_site_force_constant_N_per_m": {"Cu": 281, "Co": 458, "O": 252}, "rms_displacement_along_one_axis_at_298_K_Å": {"Cu": 0.054, "Co": 0.048, "O": 0.062}, "rms_displacement_along_one_axis_at_0_K_Å": {"Cu": 0.035, "Co": 0.032, "O": 0.049}, "rms_displacement_by_axis_at_298_K_Å": {"Cu": {"c": 0.056, "perpendicular to c": 0.054}, "Co": {"c": 0.05, "perpendicular to c": 0.048}, "O": {"c": 0.064, "perpendicular to c": 0.061}}}, "ground_state": {"method": "r²SCAN+U", "program": "dft", "energy_above_hull_meV_per_atom": 40, "magnetic_order": "antiferromagnetic"}, "notes_on_the_results": {"notes": ["The optical frequencies at Γ are without the shift of the longitudinal modes, which takes none above the highest.", "The zone's boundary is listed only where a wave doubles the cell. The softest mode there has 47% of its kinetic energy on Cu, 29% on Co and 24% on O.", "The forces are those of its calculated antiferromagnetic order at 0 K.", "The remaining notes are on the crystal's structure and ground state.", "The crystal's relaxation began in space group C2/m with 10 atoms in the primitive cell, and didn't keep that symmetry, though it ended within 0.03 Å of some that it had lacked.", "One compound that might be among its lowest competing phases, Cu₅Co₁₉O₃₂ (structure by analogy, space group R3m, with 56 atoms in its primitive cell), went uncalculated, so the energy above the hull may be too low.", "The crystal has moments on Cu, which has no U, and in our tests on such compounds the gap in r²SCAN+U was typically a third of HSE06's."]}, "run_times": {"this_property": ["r²SCAN+U single point, 51 runs (spin-polarised): from 27 s (10 atoms, 288 k-points) to 3.3 min (20 atoms, 144 k-points) on 16 vCPUs (Intel Xeon), summing to 59 min.", "PBEsol+U single point, 7 runs (20 atoms, spin-polarised): from 31 s to 66 s (both of those: 32 k-points, light settings) on 4 vCPUs (Intel Xeon), summing to 5.7 min.", "PBEsol+U single point, 3 runs (spin-polarised): from 28 s (10 atoms, 448 k-points) to 74 s (20 atoms, 256 k-points) on 16 vCPUs (Intel Xeon), summing to 2.7 min.", "PBEsol+U relaxation (20 atoms, 96 k-points, spin-polarised, 6 steps): 55 s on 16 vCPUs (Intel Xeon).", "PBEsol+U search for the lowest filling of the orbitals (20 atoms, 18 k-points, spin-polarised, light settings): 8.2 min on 4 vCPUs (Intel Xeon).", "PBEsol+U single point with band energies, 3 runs (10 atoms, 448 k-points, spin-polarised): from 26 s (bands at 30 k-points) to 53 s (bands at 655 k-points) on 16 vCPUs (Intel Xeon), summing to 1.9 min.", "PBEsol+U DFPT permittivity and Born charges with their ground state (10 atoms, 448 k-points, further k-points of its own for the field's response, spin-polarised): 6.5 min on 16 vCPUs (Intel Xeon).", "phonopy, phonon spectrum and thermal properties from given force constants (10 atoms): 8 s on 4 vCPUs (AMD EPYC).", "phonopy, phonon density of states from given force constants (10 atoms): 5 s on 4 vCPUs (AMD EPYC).", "phonopy, phonon dispersion from given force constants (10 atoms): 2 s on 4 vCPUs (AMD EPYC).", "Together these used 20 vCPU-hours."]}}